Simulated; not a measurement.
{"reaction": "ZrF4(NMe3) → ZrF4 + NMe3", "what": "Loss of NMe3 from tetrafluoro(trimethylamine)zirconium as a neutral molecule, in the gas", "ligands": {"NMe3": "trimethylamine"}, "about": "Each species is calculated as one uncharged molecule in vacuum, in its lowest form found, whatever its form in a real solid, liquid or vapour. Molecules are chosen to fill series, and some have never been made.", "series": ["Loss of NMe3 from MF4(NMe3) as a neutral molecule, in the gas", "Loss of L from ZrF4L as a neutral molecule, in the gas", "Loss of NMe3 from Zr(NMe3)Z4 as a neutral molecule, in the gas"], "method": {"program": "The DFT code, in Gaussian basis sets, with all electrons and scalar relativity (X2C).", "structures": "Shapes, conformers and spins were searched with the learned potential OrbMol-v2. The lowest few of each spin were then relaxed in PBE0-D3(BJ), which also gave the harmonic vibrations. That used x2c-TZVPPall on C and H, and the energies' basis on other atoms.", "energies": "Single points on those structures, each with a search for lower electronic states, in x2c-TZVPPall (quadruple zeta from K on) with added diffuse functions, and with no counterpoise correction. Open shells are unrestricted, and so is a singlet where that lowers it. Each species has the spin that is lowest in ωB97M-V, which is the main method. ωB97M(2) is a double hybrid.", "CCSD(T)": "On restricted Hartree–Fock orbitals, in x2c-TZVPPall, plus MP2's change on going to x2c-QZVPPall with added diffuse functions. Hf to Hg instead have cc-pwCVTZ-PP and cc-pwCVQZ-PP, with core potentials. The valence is correlated, with any shells just under it, and the rest is frozen. It isn't extrapolated to a complete basis.", "thermal_terms": "An ideal gas at 1 bar, of rigid rotors with PBE0-D3(BJ)'s unscaled harmonic vibrations. The entropy of modes under about 100 cm⁻¹ is damped by Grimme's formula. Only one conformer counts, so entropies and free energies of floppy molecules are rough. All the methods share these terms, and the spin–orbit shift.", "charges_and_bond_orders": "Intrinsic charges and spin populations come from the DFT code's own form of intrinsic atomic orbitals, and bond orders are Wiberg–Mayer indices in similar orbitals.", "spin_orbit_coupling": "Its shift is that of self-consistent two-component PBE0, in a triple-zeta basis with spin–orbit core potentials on heavy atoms. A light degenerate radical has its first-order lowering instead, and a free F, Cl or Br atom has its hydride's shift plus that lowering (an atom's from the DFT code's built-in PBE atom)."}, "check_against_measurements": "This reaction counts as unchecked, as the check had too few cases like it. On 25 measured binding enthalpies of neutral ligands (mostly CO on transition metals, and amines and ethers on group 13), ωB97M-V is off by a mean of 13 kJ/mol (12%), and misses the marks that were set beforehand.", "check_of_the_search": "Of 139 random reactions that were searched again, with 2.5 times the effort and other random starts, 0 of 263 species and 2 of 32 saddles came out over 4 kJ/mol lower. The largest fall in a barrier was 41 kJ/mol (13%). The reaction enthalpies moved by a mean of 0.1 kJ/mol (0.04%). That leaves out 1 whose repeat hadn't ended.", "products_less_reactants": {"enthalpy_at_298_K_kJ_per_mol": {"ωB97M-V": 111.1, "PBE0-D3(BJ)": 101.9, "r²SCAN-D4": 106.2, "ωB97M(2)": 113.3, "CCSD(T)": 118.5}, "agreement": "The 5 values agree on its sign. They span 17 kJ/mol, or 15% of ωB97M-V's.", "its_parts_kJ_per_mol": {"ωB97M-V electronic energy": 119.7, "spin–orbit shift": 0.0, "PBE0-D3(BJ) zero-point energy": -8.6, "heating to 298 K": 0.0}, "PBE0-D3(BJ)_entropy_at_298_K_J_per_mol_K": 161, "ωB97M-V_Gibbs_energy_at_1_bar_kJ_per_mol": {"298 K": 63, "500 K": 29, "700 K": -4}, "D3(BJ)_dispersion's_part_of_PBE0's_value_kJ_per_mol": 17.5}, "the_broken_bond_in_PBE0-D3(BJ)": {"ligand": "NMe3", "distances_Å": {"Zr–N": 2.464}, "bond_order": 0.26, "relaxed_force_constant_N_per_m": 81, "ligand's_intrinsic_charge_e": 0.17, "ligand's_Bader_charge_e": 0.1, "electronic_energy_to_part_the_unrelaxed_fragments_kJ_per_mol": 139, "their_relaxation_afterwards_kJ_per_mol": {"the rest": -24, "the ligand": -3}}, "ceilings_on_the_rate": {"method": "A rough ceiling, as no path was searched: the equilibrium constant, times the rate at which the two products would rejoin if every collision of hard spheres 5 Å across did so, and at most kT/h. A barrier to rejoining, a change of spin or the need to line up makes the real rate lower, perhaps by powers of ten. It's the forward rate alone, in the high-pressure limit, so a small molecule at a reactor's pressure can be far slower, and a surface far faster. The rates aren't checked against measurements, and an error of 10 kJ/mol changes one 8-fold at 300 °C. The methods share their entropies, whose error can be tenfold too, and isn't in the spread.", "200 °C": {"log10_of_the_rate_per_s": {"ωB97M-V": 6.0, "PBE0-D3(BJ)": 7.1, "r²SCAN-D4": 6.6, "ωB97M(2)": 5.8, "CCSD(T)": 5.2}, "spread_across_methods_in_powers_of_ten": 1.8, "in_ωB97M-V": {"set_by": "the products' parting", "ΔH_kJ_per_mol": 108, "log10_of_the_prefactor_of_exp(−ΔH/RT)_per_s": 18.0}}, "300 °C": {"log10_of_the_rate_per_s": {"ωB97M-V": 8.2, "PBE0-D3(BJ)": 9.0, "r²SCAN-D4": 8.6, "ωB97M(2)": 8.0, "CCSD(T)": 7.5}, "spread_across_methods_in_powers_of_ten": 1.5, "in_ωB97M-V": {"set_by": "the products' parting", "ΔH_kJ_per_mol": 107, "log10_of_the_prefactor_of_exp(−ΔH/RT)_per_s": 17.9}}, "400 °C": {"log10_of_the_rate_per_s": {"ωB97M-V": 9.6, "PBE0-D3(BJ)": 10.4, "r²SCAN-D4": 10.0, "ωB97M(2)": 9.5, "CCSD(T)": 9.1}, "spread_across_methods_in_powers_of_ten": 1.3, "in_ωB97M-V": {"set_by": "the products' parting", "ΔH_kJ_per_mol": 105, "log10_of_the_prefactor_of_exp(−ΔH/RT)_per_s": 17.8}}}, "species": [{"species": "ZrF4(NMe3)", "name": "tetrafluoro(trimethylamine)zirconium", "formula": "C3H9F4NZr", "spin": "singlet", "starts_relaxed": {"by the learned potential": 40, "by DFT, until clearly higher": 1}, "in_PBE0-D3(BJ)": {"bonds_to_the_centre": [{"ligand": "F", "count": 4, "distances_Å": {"Zr–F": 1.916}, "bond_order": 0.78, "relaxed_force_constant_N_per_m": 354, "ligand's_intrinsic_charge_e": -0.53}, {"ligand": "NMe3", "count": 1, "distances_Å": {"Zr–N": 2.464}, "bond_order": 0.26, "relaxed_force_constant_N_per_m": 81, "ligand's_intrinsic_charge_e": 0.17}], "angles_degrees": {"F–Zr–F": [99, 100, 117], "F–Zr–N": [80, 81, 180]}, "centre's_charge_e": {"intrinsic": 1.92, "Bader": 2.78}, "dipole_moment_D": 5.32, "highest_filled_level_eV": -8.51, "orbital_gap_eV": 7.97, "zero_point_energy_kJ_per_mol": 345.8, "entropy_at_298_K_J_per_mol_K": 449, "strongest_harmonic_infrared_bands_[cm⁻¹,km/mol]": [[213, 65], [618, 116], [642, 531], [1049, 44], [3021, 124]], "atoms_Å": "Zr 0.000 0.000 0.000; F -0.823 -1.648 -0.529; F -0.498 1.578 -0.966; F 1.749 -0.273 -0.719; F 0.449 0.204 1.852; C -2.308 1.660 1.584; N -2.256 0.352 0.928; C -2.546 -0.702 1.903; C -3.237 0.304 -0.158; H -1.571 1.694 2.386; H -3.303 1.842 2.007; H -2.083 2.440 0.858; H -2.498 -1.674 1.412; H -1.809 -0.669 2.704; H -3.546 -0.568 2.332; H -3.013 1.084 -0.885; H -3.190 -0.667 -0.649; H -4.252 0.458 0.230"}}, {"species": "ZrF4", "name": "zirconium tetrafluoride", "formula": "F4Zr", "spin": "singlet", "starts_relaxed": {"by the learned potential": 16, "by DFT, until clearly higher": 3}, "in_PBE0-D3(BJ)": {"bonds_to_the_centre": [{"ligand": "F", "count": 4, "distances_Å": {"Zr–F": 1.891}, "bond_order": 0.84, "relaxed_force_constant_N_per_m": 410, "ligand's_intrinsic_charge_e": -0.49}], "angles_degrees": {"F–Zr–F": [109, 110]}, "centre's_charge_e": {"intrinsic": 1.98, "Bader": 2.78}, "dipole_moment_D": 0.0, "highest_filled_level_eV": -12.21, "orbital_gap_eV": 11.0, "zero_point_energy_kJ_per_mol": 21.3, "entropy_at_298_K_J_per_mol_K": 322, "strongest_harmonic_infrared_bands_[cm⁻¹,km/mol]": [[173, 78], [680, 639]], "atoms_Å": "Zr 0.000 0.000 0.000; F -0.240 1.356 -1.296; F 0.973 0.693 1.466; F 0.957 -1.440 -0.766; F -1.689 -0.608 0.596"}}, {"species": "NMe3", "name": "trimethylamine", "formula": "C3H9N", "smiles": "CN(C)C", "spin": "singlet"}], "run_times": ["search over shapes, conformers and spins, with the learned potential OrbMol-v2, 3 runs (5 to 18 atoms): 16 to 105 s each on 4 vCPUs (AMD EPYC).", "PBE0-D3(BJ) relaxations and vibrations, in the DFT code (18 atoms): 191 s on 8 vCPUs (AMD EPYC).", "single points in four functionals, with PBE0's charges and bond orders, in the DFT code (18 atoms): 139 s on 8 vCPUs (AMD EPYC).", "PBE0-D3(BJ) relaxations and vibrations, in the DFT code, 2 runs (5 to 13 atoms): 19 to 250 s each on 4 vCPUs (AMD EPYC).", "single points in four functionals, with PBE0's charges and bond orders, in the DFT code, 2 runs (5 to 13 atoms): 40 to 74 s each on 4 vCPUs (AMD EPYC).", "PBE0 single points without and with spin–orbit coupling, in the DFT code (18 atoms): 22 s on 8 vCPUs (AMD EPYC).", "CCSD(T) in a triple-zeta basis, and MP2 in a quadruple-zeta one, in the DFT code (18 atoms): 1,350 s on 16 vCPUs (Intel Xeon).", "PBE0 single points without and with spin–orbit coupling, in the DFT code, 2 runs (5 to 13 atoms): 5 to 10 s each on 4 vCPUs (AMD EPYC).", "CCSD(T) in a triple-zeta basis, and MP2 in a quadruple-zeta one, in the DFT code, 2 runs (5 to 13 atoms): 22 to 29 s each on 8 vCPUs (AMD EPYC).", "PBE0-D3(BJ) single points of the two unrelaxed fragments, in the DFT code (5 atoms): 8 s on 4 vCPUs (AMD EPYC)."]}